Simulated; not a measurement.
{"formula": "NiMnP2O7", "space_group": "C2", "property": "magnetic ordering temperature, exchange couplings and magnons", "method": {"name": "r²SCAN+U (U = 2.4 eV on Ni and 1.7 eV on Mn) fit to collinear orders' energies, with a classical Monte Carlo", "program": "The DFT code and UppASD 6.0.2", "known_error": "On oxides and fluorides with a U it was mostly too low, and came within a quarter of the measured ordering temperature for 7 of 9 in our first test but only 1 of 11 in a second, where it gave 0.1 to 2 times the measured one, and it was far too high for a ferromagnetic iodide."}, "notes": ["These values belong to the calculated collinear order, which may well not be the real one, and another order would have others.", "The couplings are from the energies of collinear orders, with the relaxed crystal held. 25 runs were made, in cells of up to 22 atoms. The k-meshes have 36 to 80 points.", "The model leaves out anisotropy, which can hold a collinear order against a small gain.", "The Curie–Weiss temperature is much rougher than an ordering temperature, and can have the wrong sign where couplings compete.", "A coupling's neighbours are the number of such pairs that an atom of its first site has, on average.", "With a U the couplings and magnons may still be too strong. Classical spins order too low, which can hide that in the temperature.", "The remaining notes are on the crystal's structure and ground state.", "In our tests on oxides, the gap in r²SCAN with a U missed measured ones by 0.5 eV on average, and was about as often too wide as too narrow.", "r²SCAN+U can choose the wrong magnetic order, or give one to a crystal that really has none."], "caution": "Some of these results are doubtful; see the notes after them.", "structure": {"cell": {"a": 6.536, "b": 8.378, "c": 4.507, "beta": 102.61}, "sites": [["Ni", "2a", 0, 0, 0], ["Mn", "2a", 0, 0.3781, 0], ["P", "4c", 0.2157, 0.6757, 0.4094], ["O", "2b", 0, 0.6331, 0.5], ["O", "4c", 0.1265, 0.1837, 0.2872], ["O", "4c", 0.2023, 0.8316, 0.2365], ["O", "4c", 0.2461, 0.5313, 0.2155]], "relaxed_in": "r²SCAN+U (U = 2.4 eV on Ni and 1.7 eV on Mn)", "starting_structure": "a calculated one from the Materials Project"}, "values": {"neel_temperature_K": null, "mean_field_temperature_K": null, "curie_weiss_temperature_K": -7.2, "model_keeps_the_order": false, "magnon_bandwidth_meV": null, "mean_spins_with_what_they_induce_μB": {"Ni": 2.0, "Mn": 5.0}, "chief_couplings": [{"pair": "Ni–Mn", "distance_Å": 3.17, "neighbours": 1, "spins": "parallel", "J_meV": 1.46}, {"pair": "Ni–Mn", "distance_Å": 3.42, "neighbours": 2, "spins": "opposed", "J_meV": -0.59}, {"pair": "Ni–Mn", "distance_Å": 5.06, "neighbours": 2, "spins": "opposed", "J_meV": -0.03}, {"pair": "Ni–Mn", "distance_Å": 5.21, "neighbours": 1, "spins": "parallel", "J_meV": -0.76}, {"pair": "Ni–Mn", "distance_Å": 5.51, "neighbours": 2, "spins": "parallel", "J_meV": -0.04}, {"pair": "Ni–Mn", "distance_Å": 6.89, "neighbours": 2, "spins": "parallel", "J_meV": -0.04}, {"pair": "Ni–Ni", "distance_Å": 4.51, "neighbours": 2, "spins": "parallel", "J_meV": -0.01}, {"pair": "Ni–Ni", "distance_Å": 5.31, "neighbours": 4, "spins": "opposed", "J_meV": 0.04}, {"pair": "Ni–Ni", "distance_Å": 6.49, "neighbours": 4, "spins": "opposed", "J_meV": -0.55}, {"pair": "Ni–Ni", "distance_Å": 6.54, "neighbours": 2, "spins": "parallel", "J_meV": -0.01}, {"pair": "Ni–Ni", "distance_Å": 7.08, "neighbours": 2, "spins": "parallel", "J_meV": -0.03}, {"pair": "Mn–Mn", "distance_Å": 4.51, "neighbours": 2, "spins": "parallel", "J_meV": -0.06}, {"pair": "Mn–Mn", "distance_Å": 5.31, "neighbours": 4, "spins": "opposed", "J_meV": 0.04}, {"pair": "Mn–Mn", "distance_Å": 6.49, "neighbours": 4, "spins": "opposed", "J_meV": -0.31}, {"pair": "Mn–Mn", "distance_Å": 6.54, "neighbours": 2, "spins": "parallel", "J_meV": -0.01}, {"pair": "Mn–Mn", "distance_Å": 7.08, "neighbours": 2, "spins": "parallel", "J_meV": -0.01}]}, "ground_state": {"method": "r²SCAN+U", "program": "dft", "energy_above_hull_meV_per_atom": 0, "magnetic_order": "antiferromagnetic"}, "notes_on_the_results": {"notes": ["They are fitted to E = −Σ J e·e over pairs of unit vectors, so a positive J favours parallel spins. There are 16 couplings, out to 7.1 Å, which take in those of longer bonds. The fit has no separate term for one bond within that reach. The fit misses the energies by 0.00 meV per spin, where those energies span 3.5 meV per spin.", "All of one atom's couplings add up to: Ni +3.75, Mn +2.73 meV. In such a sum each counts as positive where it favours this order. In the model, parallel spins lie 2.8 meV per spin above this order, with the structure held.", "Cooled in UppASD, the model ends in a spiral or canted state, 0.02 meV per spin below this order. That gain is 1.3% of the cooled state's energy. In that state the Ni–Mn pairs at 3.42 Å that are opposed in this order have a mean cosine of −0.79, and the Ni–Mn pairs at 5.21 Å that are parallel in this order have a mean cosine of +0.27.", "In a classical Monte Carlo (UppASD) the cooled state orders at 5.8 K, against 13 K in mean field. Since that state isn't the collinear order that was calculated, neither of its temperatures is given as a value.", "With the same couplings, quantum spins that all had one S would have mean-field and Curie–Weiss temperatures (S + 1)/S times as large as these classical ones. But the model's moments differ in size, and if the real spins do too, no such factor holds."]}, "run_times": {"this_property": ["r²SCAN+U single point, 17 runs (spin-polarised): from 15 s (11 atoms, 80 k-points) to 41 s (22 atoms, 45 k-points) on 4 vCPUs (AMD EPYC), summing to 7.6 min.", "r²SCAN+U single point, 8 runs (22 atoms, spin-polarised): from 12 s (48 k-points) to 16 s (40 k-points) on 16 vCPUs (AMD EPYC), summing to 1.9 min.", "UppASD, classical Heisenberg Monte Carlo temperature scan with the model's ground state (4 spins and 48 couplings per cell, supercells of some thousands of spins): 40 s on 16 vCPUs (AMD EPYC).", "Together these used 72 vCPU-minutes."]}}